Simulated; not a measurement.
{"formula": "RbPaV2O8", "space_group": "P-3m1", "property": "band gap", "method": {"name": "HSE06, without phonons or spin–orbit coupling, but for the values that name the coupling", "program": "dft", "known_error": "In our three tests on gaps that end in an empty f level, HSE06 without spin–orbit coupling lay 0 to 1.1 eV above the measured optical gap."}, "notes": ["The change that spin–orbit coupling makes to the gap is from HSE06 made self-consistent with it.", "The remaining notes are on the crystal's structure and ground state.", "Few compounds of Pa have been made, so a missing competing phase is likelier than usual."], "structure": {"cell": {"a": 5.827, "c": 7.821}, "sites": [["Rb", "1a", 0, 0, 0], ["Pa", "1b", 0, 0, 0.5], ["V", "2d", "1/3", "2/3", 0.2581], ["O", "2d", "1/3", "2/3", 0.0524], ["O", "6i", 0.1698, 0.8302, 0.3319]], "relaxed_in": "r²SCAN", "starting_structure": "a calculated one from the Alexandria database"}, "values": {"band_gap_eV": 4.71, "gap_type": "indirect", "valence_top_at": "M", "conduction_bottom_at": "A", "least_direct_gap_eV": 4.78, "least_direct_gap_at": "A", "band_gap_with_spin_orbit_eV": 4.66, "least_direct_gap_with_spin_orbit_eV": 4.71}, "ground_state": {"method": "r²SCAN", "program": "dft", "energy_above_hull_meV_per_atom": 0, "band_gap_eV": 3.48, "band_gap_with_spin_orbit_eV": 3.41, "magnetic_order": "none"}, "run_times": {"this_property": ["HSE06 single point with band energies, 2 runs (12 atoms): 27 s (18 k-points, bands at 1 k-point) and 29 s (36 k-points, bands at 3 k-points) on 16 vCPUs.", "HSE06+SOC single point with band energies (12 atoms, 18 k-points, bands at 1 k-point): 83 s on 16 vCPUs (AMD EPYC).", "Together these used 37 vCPU-minutes."]}}